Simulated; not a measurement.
{"property": "XPS core-level shifts at a defect", "host": "fluorite CaF₂", "formula": "CaF2", "space_group": "Fm-3m", "defect": "O on a site of F next to O on a site of F", "symbol": "O_F–O_F(0)", "charge": 0, "series": ["Core-level shifts of O in fluorite CaF₂", "Core-level shifts of the host's atoms around a guest on a site of F next to O on a site of F in fluorite CaF₂"], "method": "Every value is calculated by DFT, and not measured, in the plane-wave PAW program VASP 6.6.1. The cell has 120 sites, on a lattice from r²SCAN in our DFT code, with one mean-value k-point, a cutoff of 410 eV and the PAW files Ca_sv, F and O. The start is the lowest state of this charge in an earlier search of many sites, shapes and spins, in r²SCAN and HSE06. Its relaxation is in the meta-GGA r²SCAN, as a closed shell. That state's bonds, charges and core levels are used to choose at most three atoms, within 5.5 Å of the defect. On that structure, r²SCAN, the screened hybrid HSE06 and the GGA PBEsol give each one's binding energy as the difference of two total energies (ΔSCF), without and with a whole core hole. Its electron leaves the cell, the valence electrons relax, and the atoms and the other core electrons are held. The hole has no spin, and there is no spin–orbit coupling. Such an energy holds a constant of the PAW file, so only its shift is given, from a reference in the same supercell. Our own code aligns each cell with the perfect one by its far atoms' core levels, and takes out the potential of a charged defect's images, as Kumagai and Oba's point charges (Phys. Rev. B 89, 195205) in the crystal's calculated static permittivity. Bader charges are from critic2, with the smooth valence density summed in the whole density's basins, so they can differ from all-electron ones. The warm-ups start from neutral atoms' density, which in a charged cell draws a harmless warning from VASP's mixer (BRMIX).", "definitions": "A positive shift is to a higher binding energy. It's that between two peaks of one sample, with one Fermi level, in the limit of few defects. A defect that moves the Fermi level also moves all the peaks together, which isn't counted. A charged defect's own potential is counted, with no screening by free carriers or by a nearby defect of the other sign. The initial-state part is from the Kohn–Sham core level in the ground state, and the screening part is the rest, which is negative where the electrons screen the hole better than at the reference. The final state is the one that an SCF with a closed shell reached, and there are no satellites, widths or intensities. Few atoms lie beside a dilute defect, so a shift doesn't show that its peak could be seen. A small v is a vacancy.", "lab_check": "This method missed its lab check, whose mark was a mean miss of 25%. On 36 shifts of a host's atom with one or two known bonds changed, r²SCAN's mean miss was 0.63 eV, or 56% of the measured shifts' mean size (59% in HSE06 and 52% in PBEsol). Of the 34 that were measured at 0.3 eV or more, it gave 33 the right sign and 1 almost no shift, but it gave the smaller shift of Si–H in silicon the wrong sign. All are lines of O, C, Si, Ge or As, so no metal's line was checked, and none was measured at a lone defect in a bulk crystal. They are of the same bond at a surface, at an interface or in a film, where its strain, screening and charge differ. Our shift was too large in 13 of the 14 where our defect was charged (mostly O–H), and too small in 15 of the 22 where it was neutral. On 6 shifts between two forms of a guest, mostly in heavily doped or implanted samples, r²SCAN's mean miss was 2.55 eV (89%), with every sign right. Most of that miss is from two shifts in SiO₂ between forms of opposite charge, which it made about 2.5 times too large.", "known_error": "In our tests in r²SCAN, a cell about twice as large moved 35 shifts at 16 charged defects by a mean 0.02 eV (1.5% of their mean size) and at most 0.08, and 12 shifts at 6 neutral ones by a mean 0.04 eV (6%) and at most 0.15, at a deep defect in silicon. A cutoff of 600 eV with harder PAW files for the light elements moved 20 shifts by a mean 0.01 eV (0.7%). Like atoms' core levels in the perfect cells differ by up to 0.04 eV, and mostly by under 0.01, so a shift of under 0.1 eV means little. Searching 61 defects again, with three times the random moves, found a lower state at 7 of their 183 stable charges (4%).", "lines": [{"line": "O 1s", "atom": "O1", "which": "the defect's own O", "neighbours_in_r²SCAN": "1 O at 1.54 Å and 4 Ca at 2.26 to 2.66 Å", "Bader_charge_in_r²SCAN_e": -0.79, "against": "the line of O_F(-1) in the same crystal", "shift_eV": {"r²SCAN": 3.97, "HSE06": 4.04, "PBEsol": 3.82}, "agreement_between_methods": "The three methods agree on the sign. They span 0.22 eV, or 6% of their mean size.", "parts_in_r²SCAN_eV": {"initial_state": 3.62, "screening": 0.35}, "alignment_and_images_included_in_r²SCAN_eV": 0.48, "reference_sites_in_r²SCAN": [{"neighbours": "4 Ca at 2.22 Å and 6 F at 2.83 Å", "Bader_charge_e": -1.44}]}, {"line": "Ca 2p", "atom": "Ca4", "which": "the Ca whose bonds the defect changes most, or one of several such, which is on or near a site of its own, 2.3 Å from the nearest part of the defect", "neighbours_in_r²SCAN": "2 O at 2.25 to 2.26 Å and 6 F at 2.30 to 2.38 Å", "Bader_charge_in_r²SCAN_e": 1.65, "against": "the line of Ca in the perfect crystal", "shift_eV": {"r²SCAN": -0.98, "HSE06": -0.97, "PBEsol": -0.95}, "agreement_between_methods": "The three methods agree on the sign. They span 0.03 eV, or 3% of their mean size.", "parts_in_r²SCAN_eV": {"initial_state": -0.7, "screening": -0.28}, "alignment_and_images_included_in_r²SCAN_eV": 0.0, "reference_sites_in_r²SCAN": [{"neighbours": "8 F at 2.35 Å", "Bader_charge_e": 1.69}]}, {"line": "F 1s", "atom": "F18", "which": "of the F at and around the defect, the one with the largest initial-state shift, which is on or near a site of its own, 3.1 Å from the nearest part of the defect", "neighbours_in_r²SCAN": "4 Ca at 2.30 to 2.46 Å", "Bader_charge_in_r²SCAN_e": -0.85, "against": "the line of F in the perfect crystal", "shift_eV": {"r²SCAN": 0.13, "HSE06": 0.13, "PBEsol": 0.13}, "agreement_between_methods": "The three methods agree on the sign. They span 0.00 eV, or 0% of their mean size.", "parts_in_r²SCAN_eV": {"initial_state": 0.18, "screening": -0.05}, "alignment_and_images_included_in_r²SCAN_eV": 0.0, "reference_sites_in_r²SCAN": [{"neighbours": "4 Ca at 2.35 Å", "Bader_charge_e": -0.85}]}], "structure_in_r²SCAN": {"shape": "One O lies 0.58 Å from a 4-fold site of F, with 1 O at 1.54 Å, 4 Ca at 2.26 to 2.66 Å and 4 F at 2.84 Å. One O lies 0.60 Å from a 4-fold site of F, with 1 O at 1.54 Å, 4 Ca at 2.25 to 2.68 Å and 4 F at 2.84 Å. Those two atoms are 1.54 Å apart.", "largest_force_eV_per_Å": 0.03, "triplet_above_the_closed_shell_at_this_structure_and_k_point_eV": 2.78, "nearest_and_most_shifted_atoms": {"columns": "atom, x, y and z (Å from the defect's middle), Bader charge (e), and initial-state shift (eV; Ca 2p, F 1s and O 1s) from its own site in the perfect crystal, or for one of the defect's own atoms from its reference", "rows": ["O1 0.001 0.768 0.001 -0.79 +3.62", "O2 -0.001 -0.768 -0.001 -0.79 +3.61", "Ca3 -1.499 -0.013 1.501 +1.65 -0.70", "Ca4 1.500 -0.005 -1.500 +1.65 -0.70", "Ca5 -1.368 2.592 -1.364 +1.69 +0.14", "Ca6 1.365 2.599 1.368 +1.69 +0.16", "Ca7 -1.367 -2.622 -1.370 +1.69 +0.16", "Ca8 1.372 -2.617 1.369 +1.69 +0.15", "F9 -2.777 1.351 0.040 -0.85 -0.02", "F10 -0.035 1.358 2.777 -0.85 -0.02", "F11 2.774 1.374 -0.034 -0.85 +0.00", "F12 0.033 1.361 -2.775 -0.85 +0.00", "F13 0.036 -1.381 -2.774 -0.85 -0.02", "F14 -2.771 -1.396 0.034 -0.85 +0.01", "F15 2.774 -1.374 -0.039 -0.85 -0.01", "F16 -0.031 -1.384 2.773 -0.85 +0.00", "F17 0.002 3.850 -0.002 -0.85 +0.18", "F18 0.000 -3.865 0.003 -0.85 +0.18"]}, "references": {"O_F(-1)": "One O lies on a 4-fold site of F, with 4 Ca at 2.22 Å and 6 F at 2.83 Å."}, "primitive_cell_Å": ["2.7193 -2.7193 0.0000", "-2.7193 0.0000 -2.7193", "2.7193 2.7193 0.0000"], "supercell_matrix": [[-4, -3, -1], [-2, 2, 1], [-2, -3, -4]], "nearest_image_Å": 12.8}, "run_times": ["r²SCAN relaxation in VASP, with core levels and a triplet's single point, 2 runs (120 atoms): 728 to 764 s each on 16 vCPUs (AMD EPYC, Intel Xeon).", "r²SCAN relaxation of the perfect cell in VASP, with core levels (120 atoms): 213 s on 16 vCPUs (AMD EPYC).", "r²SCAN single point in VASP, and its Bader charges in critic2, 3 runs (120 atoms): 225 to 272 s each on 16 vCPUs (AMD EPYC, Intel Xeon).", "r²SCAN single points without a core hole and with each, in VASP, from a semilocal warm-up, 4 runs (120 atoms): 387 to 675 s each on 16 vCPUs (AMD EPYC, Intel Xeon).", "HSE06 single point without a core hole, in VASP, from a semilocal warm-up, 3 runs (120 atoms): 807 to 981 s each on 16 vCPUs (AMD EPYC, Intel Xeon).", "HSE06 single point with a core hole, in VASP, from a semilocal warm-up, 6 runs (120 atoms): 547 to 1,023 s each on 16 vCPUs (AMD EPYC, Intel Xeon).", "PBEsol single points without a core hole and with each, in VASP, from a semilocal warm-up, 4 runs (120 atoms): 162 to 415 s each on 16 vCPUs (AMD EPYC, Intel Xeon).", "PBEsol single point without a core hole, in VASP, from a semilocal warm-up (120 atoms): 163 s on 16 vCPUs (AMD EPYC)."]}